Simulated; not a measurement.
{"formula": "C26H30Cl2F2N4O2Pd", "space_group": "P-1", "property": "relaxed structure and formation energy", "method": {"name": "r²SCAN+rVV10", "program": "dft", "known_error": "On molecular and organic crystals with hydrogen in our tests, none with a Hubbard U, it put 14 formation energies 0.1 eV per atom below their measured enthalpies, and made volumes 5% too small, on average. Its competing phases and elements may have used any of our builds. Put on one zero, their energies agreed within 0.13 meV per atom in nine of ten, but about one magnetic run in fifty ended in another state."}, "notes": ["The hull is built from a list of measured and predicted phases of these elements, in the same method. Most of those were relaxed by a learned potential and then loosely by DFT, which in a few left the potential's cell as it was.", "In our tests the cohesive energies of 22 transition metals missed by 0.4 eV per atom on average, and a compound carries its elements' errors in proportion.", "The formation energy leaves out zero-point energy, which matters with so much hydrogen, and in our tests those of compounds rich in N–H bonds lay 0.06 to 0.19 eV per atom below their measured enthalpies.", "The cohesive energy is relative to free atoms, and not to free molecules.", "An organic compound can lie far above the hull and still keep, since its bonds change only over high barriers.", "The groups are judged by their atoms' distances, and leave out bonds to metals.", "A label such as N1 counts that element's sites, in the structure's order.", "Our list of phases has no other structure of this formula, so none was compared.", "In a crystal of molecules, the gap in r²SCAN+rVV10 was typically 35 to 45% narrower than by G₀W₀ in our tests."], "structure": {"cell": {"a": 7.058, "b": 9.301, "c": 10.74, "alpha": 107.43, "beta": 103.42, "gamma": 102.59}, "sites": [["N", "2i", 0.2221, 0.201, 0.1375], ["N", "2i", 0.2627, 0.1148, 0.32], ["H", "2i", 0.0469, 0.3929, 0.6442], ["H", "2i", 0.0354, 0.4002, 0.0569], ["H", "2i", 0.1119, 0.8174, 0.2825], ["H", "2i", 0.2005, 0.5049, 0.2288], ["H", "2i", 0.1661, 0.2271, 0.8825], ["H", "2i", 0.2374, 0.9135, 0.7792], ["H", "2i", 0.1574, 0.0114, 0.2521], ["H", "2i", 0.2621, 0.5553, 0.0938], ["H", "2i", 0.3894, 0.1323, 0.7055], ["H", "2i", 0.3645, 0.6484, 0.8263], ["H", "2i", 0.4034, 0.375, 0.9329], ["H", "2i", 0.377, 0.6383, 0.5975], ["H", "2i", 0.399, 0.1874, 0.9424], ["H", "2i", 0.4098, 0.4623, 0.7643], ["H", "2i", 0.4428, 0.4648, 0.3965], ["Pd", "1a", 0, 0, 0], ["C", "2i", 0.0459, 0.7234, 0.4306], ["C", "2i", 0.0821, 0.7544, 0.5698], ["C", "2i", 0.1336, 0.8441, 0.3914], ["C", "2i", 0.1947, 0.4565, 0.1214], ["C", "2i", 0.2082, 0.8978, 0.6714], ["C", "2i", 0.252, 0.9935, 0.4902], ["C", "2i", 0.292, 0.0174, 0.6299], ["C", "2i", 0.3188, 0.2234, 0.263], ["C", "2i", 0.3158, 0.3384, 0.1021], ["C", "2i", 0.3212, 0.2776, 0.9558], ["C", "2i", 0.3359, 0.1331, 0.457], ["C", "2i", 0.47, 0.5893, 0.7893], ["C", "2i", 0.4929, 0.374, 0.3339], ["O", "2i", 0.4546, 0.2576, 0.5448], ["Cl", "2i", 0.2411, 0.869, 0.0263], ["F", "2i", -0.0076, 0.6392, 0.6086]], "relaxed_in": "r²SCAN+rVV10", "before_relaxation": {"source": "a measured one from the Crystallography Open Database", "space_group": "P-1", "cell": {"a": 7.309, "b": 9.408, "c": 10.818, "alpha": 105.67, "beta": 105.46, "gamma": 102.76}, "sites": [["N", "2i", 0.2214, 0.1965, 0.1355], ["N", "2i", 0.26, 0.1122, 0.3202], ["H", "2i", 0.031, 0.373, 0.6301], ["H", "2i", 0.0568, 0.3893, 0.0392], ["H", "2i", 0.1124, 0.8299, 0.3018], ["H", "2i", 0.1887, 0.4805, 0.1975], ["H", "2i", 0.1912, 0.2141, 0.8902], ["H", "2i", 0.2402, 0.9101, 0.766], ["H", "2i", 0.2434, 0.0216, 0.2641], ["H", "2i", 0.255, 0.5321, 0.0826], ["H", "2i", 0.377, 0.1132, 0.6977], ["H", "2i", 0.3804, 0.6426, 0.8152], ["H", "2i", 0.3886, 0.3571, 0.9325], ["H", "2i", 0.3983, 0.6454, 0.6069], ["H", "2i", 0.4067, 0.1994, 0.9562], ["H", "2i", 0.4288, 0.4815, 0.7678], ["H", "2i", 0.444, 0.4512, 0.3892], ["Pd", "1a", 0, 0, 0], ["C", "2i", 0.0504, 0.7265, 0.4353], ["C", "2i", 0.0912, 0.7583, 0.5742], ["C", "2i", 0.1345, 0.8473, 0.396], ["C", "2i", 0.1931, 0.4434, 0.1049], ["C", "2i", 0.2115, 0.8957, 0.6717], ["C", "2i", 0.2496, 0.9922, 0.4924], ["C", "2i", 0.2924, 0.0154, 0.631], ["C", "2i", 0.3147, 0.2206, 0.2613], ["C", "2i", 0.3156, 0.3319, 0.0979], ["C", "2i", 0.3265, 0.2702, 0.9568], ["C", "2i", 0.329, 0.1318, 0.4575], ["C", "2i", 0.4787, 0.5951, 0.7888], ["C", "2i", 0.4834, 0.369, 0.3338], ["O", "2i", 0.4388, 0.2542, 0.5437], ["Cl", "2i", 0.2338, 0.8724, 0.0277], ["F", "2i", 0.0049, 0.6419, 0.6134]]}}, "values": {"formation_energy_eV_per_atom": -0.246, "energy_above_hull_meV_per_atom": 197, "cohesive_energy_eV_per_atom": 4.79, "band_gap_eV": 2.73, "gap_is_direct": false, "least_direct_gap_eV": 2.79, "density_g_per_cm3": 1.72, "volume_Å3_per_atom": 9.29, "magnetic_order": "none", "covalent_groups_of_non_metals_per_formula_unit": {"C13H15FN2O": 2}, "dimensions_of_bonding": 0, "is_polar": false, "nearest_neighbours_Å": {"N–H": 1.01, "H–C": 1.08, "C–O": 1.22, "N–C": 1.29, "C–F": 1.35, "C–C": 1.38, "N–Pd": 2.03, "Pd–Cl": 2.31}, "neighbours": {"N1": "2 C at 1.29 and 1.50 Å (110° apart) and 1 Pd at 2.03 Å", "N2": "1 H at 1.01 Å and 2 C at 1.36 and 1.39 Å (C–N–C 127°)", "H1, H2, H3, H4, H5, H6, H8, H9, H10, H11, H12, H13, H14 and H15": "1 C at 1.08 to 1.10 Å", "H7": "1 N at 1.01 Å, facing 1 Cl at 2.66 Å (N–H···Cl 117°)", "Pd": "2 N at 2.03 Å (180° apart) and 2 Cl at 2.31 Å [PdN₂Cl₂ square]", "C1, C3, C5 and C7": "1 H at 1.08 to 1.09 Å and 2 C at 1.38 to 1.40 Å (C–C–C 118 to 121°)", "C2": "1 F at 1.35 Å and 2 C at 1.38 and 1.39 Å", "C4 and C10": "3 H at 1.09 Å and 1 C at 1.51 to 1.53 Å", "C6": "3 C (2 at 1.40 and 1 at 1.48 Å)", "C8": "2 N at 1.29 and 1.36 Å and 1 C at 1.49 Å", "C9": "1 N at 1.50 Å and 3 C (1 at 1.51, 1 at 1.53 and 1 at 1.54 Å)", "C11": "1 O at 1.22 Å, 1 N at 1.39 Å and 1 C at 1.48 Å", "C12 and C13": "2 H at 1.09 to 1.10 Å (107 to 110° apart) and 2 C at 1.49 to 1.54 Å (C–C–C 101 to 103°)", "O": "1 C at 1.22 Å", "Cl": "1 Pd at 2.31 Å", "F": "1 C at 1.35 Å"}, "lowest_mixture_of_other_formulas": [{"formula": "C", "share_of_atoms": 0.351}, {"formula": "CH4", "space_group": "I-43m", "share_of_atoms": 0.187, "formation_energy_eV_per_atom": -0.258, "structure_is_from": "the Materials Project"}, {"formula": "NH4Cl", "space_group": "P-43m", "share_of_atoms": 0.179, "formation_energy_eV_per_atom": -0.706, "structure_is_from": "the Materials Project"}, {"formula": "NH4F", "space_group": "P-43m", "share_of_atoms": 0.179, "formation_energy_eV_per_atom": -0.962, "structure_is_from": "our own calculations"}, {"formula": "H2O", "space_group": "R-3", "share_of_atoms": 0.09, "formation_energy_eV_per_atom": -1.067, "structure_is_from": "the Materials Project"}, {"formula": "Pd", "share_of_atoms": 0.015}], "energy_above_that_mixture_meV_per_atom": 197}, "measured": ["Measured at 123 K: a = 7.309 Å, b = 9.408 Å, c = 10.818 Å, α = 105.67°, β = 105.46° and γ = 102.76° (Lasri et al., Dalton Transactions, 2009; COD 7000783). The relaxed volume is 5.0% smaller. In the measured cell, the relaxed fractional coordinates put every atom but H within 0.19 Å of its measured place, and every H within 0.59 Å. A measured place of H is often rough, above all where it was found with X-rays, which hardly see H and put it too near the atom that it is bonded to."], "notes_on_the_results": {"notes": ["DFT reaches this structure both by itself and after a learned potential has taken the relaxation's first steps. No distortion of lower symmetry was looked for, except any that an order of spins or orbitals brings, so the crystal may be unstable against one.", "Its volume ends 5% smaller than in the measured structure from which it began. The calculation leaves out thermal and zero-point expansion.", "The strongest bonds, judged by their lengths, form separate PdC₂₆O₂N₄H₃₀Cl₂F₂ groups, and the shortest contact between those is H–H at 2.02 Å. Between atoms other than H it is F–F at 2.96 Å.", "The formation energy is relative to N₂ molecules, H₂ molecules, fcc Pd (ferromagnetic in r²SCAN+rVV10, unlike the real metal; the moments lower that metal by about 10 meV per Pd atom), graphite, O₂ molecules, Cl₂ molecules and F₂ molecules.", "The NH₄F in the mixture lies 11 meV per atom below a measured form, which is in space group P6_3mc (COD 2107259).", "No moments survive from a start with parallel spins.", "The band gap is indirect, from the zone-boundary point k = (−0.5, 0.5, 0.5) to Γ. The least direct gap lies at the zone-boundary point k = (−0.5, 0.5, 0.5). Here k is in the reciprocal axes of the conventional cell."]}, "run_times": {"relaxation_and_ground_state": ["The learned potential PET-MAD, first guess at the structure, which DFT may not use (67 atoms): 98 s on 4 vCPUs (AMD EPYC).", "r²SCAN+rVV10 single point, 2 runs (67 atoms, 18 k-points, spin-polarised): 12 to 14 s each on 16 vCPUs (AMD EPYC).", "r²SCAN+rVV10 relaxation, 4 runs (67 atoms): from 10 s (20 k-points, 2 steps) to 52 s (18 k-points, 16 steps) on 16 vCPUs (AMD EPYC), summing to 1.8 min.", "r²SCAN+rVV10 single point with band energies, 2 runs (67 atoms, 20 k-points): 19 s (bands at 76 k-points) and 23 s (bands at 53 k-points) on 16 vCPUs.", "Together these used 54 vCPU-minutes."]}}